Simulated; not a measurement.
{"formula": "Ca2Ge2Bi", "space_group": "Cmmm", "property": "plasma frequency and Fermi velocity", "method": {"name": "r²SCAN+rVV10", "program": "The DFT code and BoltzTraP2 26.3.1", "known_error": "In our tests on 28 metals, its plasma frequencies missed the measured ones by 13% in the median and were mostly too high, most of all in the magnets Fe and FeSn, at 1.7 and 2.6 times the measured."}, "notes": ["BoltzTraP2 interpolated the bands from 1836 irreducible k-points. The sums over the Fermi surface are at 300 K, without spin–orbit coupling. The plasma frequency is Drude's, unscreened. All electrons are taken to have one mean free path λ, which isn't calculated. Correlations that make electrons heavier are left out."], "values": {"plasma_frequency_eV": 4.37, "rms_fermi_velocity_1e5_m_per_s": 7.44, "resistivity_times_mean_free_path_1e-16_ohm_m2": 20.3, "lowest_plasma_frequency_eV": 4.07, "highest_plasma_frequency_eV": 4.72, "resistivity_times_mean_free_path_along_best_axis_1e-16_ohm_m2": 17.7, "resistivity_times_mean_free_path_along_worst_axis_1e-16_ohm_m2": 22.1}, "structure": {"cell": {"a": 3.994, "b": 14.809, "c": 4.331}, "sites": [["Ca", "4i", 0, 0.1329, 0], ["Ge", "4j", 0, 0.3003, 0.5], ["Bi", "2c", 0.5, 0, 0.5]], "relaxed_in": "r²SCAN+rVV10", "starting_structure": "a calculated one from the Alexandria database"}, "ground_state": {"method": "r²SCAN+rVV10", "program": "dft", "energy_above_hull_meV_per_atom": 63, "magnetic_order": "none"}, "notes_on_the_results": {"notes": ["The plasma frequency is 4.72 eV along a, 4.29 along b and 4.07 along c, with a root mean square of 4.37. On their own k-mesh, these sums have 0.34 states per eV and atom at the Fermi level.", "The resistivity times λ is 17.7 × 10⁻¹⁶ Ω m² along a, 21.9 along c and 22.1 along b, with a harmonic mean of 20.3."]}, "run_times": {"this_property": ["r²SCAN+rVV10 single point with band energies (5 atoms, 336 k-points, bands at 116 k-points): 14 s on 4 vCPUs (AMD EPYC).", "r²SCAN+rVV10 single point with band energies, 6 runs (5 atoms, 336 k-points): from 7 s (bands at 302 k-points) to 19 s (bands at 1,836 k-points) on 16 vCPUs (AMD EPYC), summing to 55 s.", "BoltzTraP2, band interpolation and Boltzmann transport, 4 runs (5 atoms, 4 bands): from 7 s (302 irreducible k-points) to 23 s (1,836 irreducible k-points) on 4 vCPUs (AMD EPYC), summing to 51 s.", "Together these used 19 vCPU-minutes."]}}